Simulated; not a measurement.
{"formula": "TlAgCu2Br4", "space_group": "I222", "property": "spin–orbit splittings at the band edges", "method": {"name": "r²SCAN with spin–orbit coupling", "program": "dft", "known_error": "In our tests on 11 semiconductors with no atom heavier than tellurium, r²SCAN's split-off energies were typically 5% under the measured ones (in Carrier and Wei, arXiv:cond-mat/0403409), while its gaps are usually too narrow, and its spin splittings have had only one test against measurement (Sakano et al., arXiv:1205.3005)."}, "notes": ["The bands, and so the gap, were made self-consistent with spin–orbit coupling, with no atom moved.", "Coordinates of k are in the reciprocal axes of the conventional cell.", "The remaining notes are on the crystal's structure and ground state.", "r²SCAN binds monovalent Cu in halides too weakly against divalent Cu and the metal, by 0.3 to 0.5 eV for each Cu atom in our tests against measurement. So it makes the real CuCl, CuBr and CuI unstable, and halides with less Cu too stable.", "r²SCAN+rVV10 puts Cu's and Ag's filled d levels too high, so such a compound's gap is typically 1 to 2 eV too narrow, and can close.", "With spin–orbit coupling a gap in r²SCAN+rVV10 is usually too narrow, so it needn't be nearer the real one than the gap without."], "values": {"r²SCAN_gap_without_the_coupling_eV": 2.23, "r²SCAN_gap_with_the_coupling_eV": 2.0, "valence_top_at": "near k = (0.01, 0, 0.98)", "conduction_bottom_at": "near k = (0.78, 0, 0)", "valence_spin_splitting_meV": 1, "valence_spin_splitting_coefficient_α_eV_Å": 0.06, "conduction_spin_splitting_meV": 940, "conduction_spin_splitting_coefficient_α_eV_Å": 2.0}, "structure": {"cell": {"a": 7.019, "b": 7.849, "c": 7.921}, "sites": [["Tl", "2a", 0, 0, 0], ["Ag", "2c", 0, 0, 0.5], ["Cu", "4j", 0, 0.5, 0.1603], ["Br", "8k", 0.248, 0.3155, 0.8147]], "relaxed_in": "r²SCAN+rVV10", "starting_structure": "a calculated one from the Alexandria database"}, "ground_state": {"method": "r²SCAN+rVV10", "program": "dft", "energy_above_hull_meV_per_atom": 57, "magnetic_order": "none"}, "notes_on_the_results": {"notes": ["Without the coupling, neither edge is a threefold level that lies clear of the other bands, so no split-off energy is given.", "Spins at the valence edge: the band's two branches lie 1.5 meV apart. The edge lies 0.018 Å⁻¹ from the zone-boundary point k = (0, 0, 1), where time reversal makes them meet, and under 1 meV higher than the band there. Near that point they part by 2αk, with a linear coefficient α of 0.06 eV Å along [1 0 0] and under 0.05 across it. The spins point towards the point or away from it, in a radial pattern, one way where k lies along [1 0 0] and the other way where it lies across that. Their component along any one axis makes up at most 51% of their squared length, with each direction of k weighted by its splitting squared. Rashba's pattern makes up 0% of the spins' squared length, with the same weights.", "Spins at the conduction edge: the next level's spin isn't opposed to the edge's. The edge and the nearest level with an opposed spin lie 944 meV apart. The edge lies 0.194 Å⁻¹ from the zone-boundary point k = (0, 0, 1), where time reversal makes them meet, and 240 meV lower than the band there. Near that point they part by 2αk, with a linear coefficient α of 2.02 eV Å along [1 0 0], 0.98 along [0 1 0], and 0.79 at right angles to both. The spins point towards the point or away from it, in a radial pattern, one way where k lies along [1 0 0] and the other way where it lies across that. Their component along any one axis makes up at most 58% of their squared length, with each direction of k weighted by its splitting squared. Rashba's pattern makes up 0% of the spins' squared length, with the same weights."]}, "run_times": {"this_property": ["r²SCAN single point, 2 runs (8 atoms): 10 s (45 k-points) and 21 s (192 k-points) on 4 vCPUs (Intel Xeon).", "r²SCAN single point with band energies, 2 runs (8 atoms, 45 k-points): 14 s (bands at 15 k-points) and 20 s (bands at 51 k-points) on 4 vCPUs (Intel Xeon).", "r²SCAN+SOC single point with band energies (8 atoms, 45 k-points, with a search for the band edges over many further k-points): 42 s on 16 vCPUs (Intel Xeon).", "Together these used 16 vCPU-minutes."]}}